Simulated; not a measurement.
{"case": "Sb in place of Ge at the interface of GeO₂ on Ge(001)", "method": "The results below are calculated by density functional theory, and not measured. Each follows the name of its functional. The learned potential PET-MAD relaxed 274 starting structures. From its lowest, undistorted sites, forms found in other regions and displacements of the best, r²SCAN in our DFT code (PAW, 500 eV, Gaussian smearing of 0.1 eV) relaxed 38 to 0.02 eV/Å on a shifted 3×3 k-mesh, and gave the listed sites' values on 5×5. The slab has a dipole correction. Its two ends are held, at the distance that PET-MAD's relaxation or else the clean cell gave, unless r²SCAN's stress across it was over 0.3 GPa and so reset that. HSE06, also in our DFT code, ran on the whole cell at r²SCAN's structures. Its value is its difference from r²SCAN on 2×2, added to r²SCAN's. Taking that on 2×2 with another shift instead moves the energies and shifts that are given by up to 0.12 eV. A site has spin only where a moment is given, but HSE06 also allows it on the others that have no wide gap. Nothing has spin–orbit coupling.", "check_against_measurements": "This method failed its check against measurements: at Si/SiO₂, r²SCAN missed six segregation energies from silicon's interior by 0.46 eV (root mean square), binding all five donors and acceptors 0.4 to 0.5 eV too weakly, and HSE06 did no better. Four energies that involve the oxide's interior put the dopant 2.5 to 4.6 eV too high there, and five potential steps missed measured changes in the band offset, mostly at unknown densities of dopant, by 1.06 eV, against 0.64 eV for guessing no change. No measurement tested the offsets themselves, which site is lowest, or any interface but SiO₂ on Si and on SiC.", "numerical_checks": "In 13 cases at insulators, r²SCAN single points in VASP came within 0.06 eV of our DFT code's for one segregation energy each and any shift, and a finer k-mesh moved those by up to 0.03 eV. A longer search found one lower site for that energy, of N by 0.18 eV, and a form of Se in Si that only a dense sheet can take.", "limits": "This is one ordered interface at 0 K, with one dopant atom in each cell. It has no steps, dislocations, vacancies, clusters or second phases, which can dominate a real sample, and nothing tests whether so much of the dopant would dissolve.", "interface": "Calculated figures here are r²SCAN's, unless another method is named. The slab has 30 Å of Ge(001), at r²SCAN's lattice constant (a = 5.676 Å), under 17 Å of GeO₂. The oxide is one small network of GeO₄ tetrahedra, of about 3.6 g/cm³ on average, which stands in for the glass but repeats with the cell. The middle of its widest cage is about 2.9 Å from the nearest atom. No bond dangles, and hydrogen closes both outer faces. The cell has four Ge atoms that bond both to O and to the semiconductor, with which they are counted. They lie in one plane, and each has two O neighbours. Two O atoms each bridge two of them. It is from 96 networks that were annealed by switching bonds under a model of springs. Of the denser ones, the learned potential PET-MAD picked and annealed four of low energy, and r²SCAN's energies chose among those. A real interface has many local structures, and this is only one. It was relaxed in r²SCAN with its top free, and its outer atoms at both ends are held from then on. Two dozen coolings of 3 ps with PET-MAD, which began at 700 to 1900 K, all returned to it.", "definitions": "The segregation energy is that of the cell with Sb on the lowest site found at the interface, less that with it on the lowest found in one side's interior, both in place of Ge. It is negative where the dopant prefers the interface, which reaches from about 3.6 Å under the boundary to 3.5 Å over it. The boundary is the height at which Ge, below, meets GeO₂. The energies in sites count from that lowest site at the interface. Every cell is neutral and has one dopant, so in an interior too the dopants form a sheet. Its carriers can pass to the other side, 1 to 2 nm away, so that reference isn't a bulk crystal's at a set Fermi level. The shift, or potential step, is the rise that the dopant gives to the bands of GeO₂ against those of Ge, from the electrostatic potential at each side's deep atoms. Sb was also tried in place of O or as an interstitial, with DFT only where the potential put that near the lowest. Sites that replace different atoms are compared at the chemical potentials that the crystals Ge and GeO₂ set, which is the oxygen-poor limit, with silica or germania in the quartz form.", "warnings": ["There is no value at a lower density, so how far the results are from a lone dopant's is untested.", "Some of these results are doubtful; see the notes after them."], "dopant_density_in_1e14_per_cm2": 1.55, "segregation_energy_eV": {"from the interior of Ge": {"r2SCAN": -0.16, "HSE06": 0.01}, "from the interior of GeO₂": {"r2SCAN": null, "HSE06": null}}, "potential_step_eV": {"r2SCAN": 0.09, "HSE06": -0.02}, "lowest_site_at_the_interface": {"relaxed_in": "r2SCAN", "place": "the second atomic layer of Ge", "sort": "in place of Ge", "height_over_the_boundary_A": -1.8, "neighbours": "3 Ge at 2.63 to 2.73 Å", "replaces_atom": 7, "moved_off_that_site_A": 0.5, "largest_move_of_another_atom_A": 1.5}, "partition_energy_eV": {"inside GeO₂ less inside Ge": {"r2SCAN": null, "HSE06": null}}, "sites": [{"relaxed_in": "r2SCAN", "place": "the interior of Ge", "sort": "in place of Ge", "height_over_the_boundary_A": -13.3, "neighbours": "4 Ge at 2.65 Å", "replaces_atom": 37, "counts_as_the_interface": false, "energy_eV": {"r2SCAN": 0.16, "HSE06": -0.01}}, {"relaxed_in": "r2SCAN", "place": "the sixth atomic layer of Ge", "sort": "in place of Ge", "height_over_the_boundary_A": -7.6, "neighbours": "4 Ge at 2.64 to 2.66 Å", "replaces_atom": 21, "counts_as_the_interface": false, "energy_eV": {"r2SCAN": 0.17}, "raises_the_upper_ends_levels_against_the_lowers_by_eV": {"r2SCAN": -0.26}}, {"relaxed_in": "r2SCAN", "place": "the third atomic layer of Ge", "sort": "in place of Ge", "height_over_the_boundary_A": -3.3, "neighbours": "4 Ge at 2.64 to 2.69 Å", "replaces_atom": 10, "counts_as_the_interface": true, "energy_eV": {"r2SCAN": 0.21}, "potential_step_eV": {"r2SCAN": -0.46}}, {"relaxed_in": "r2SCAN", "place": "the second atomic layer of Ge", "sort": "in place of Ge", "height_over_the_boundary_A": -1.8, "neighbours": "3 Ge at 2.63 to 2.73 Å", "replaces_atom": 7, "moved_off_that_site_A": 0.5, "largest_move_of_another_atom_A": 1.5, "counts_as_the_interface": true, "energy_eV": {"r2SCAN": 0.0, "HSE06": 0.0}, "potential_step_eV": {"r2SCAN": 0.09, "HSE06": -0.02}}, {"relaxed_in": "r2SCAN", "place": "the second atomic layer of Ge", "sort": "in place of Ge", "height_over_the_boundary_A": -1.8, "neighbours": "4 Ge at 2.65 to 2.77 Å", "replaces_atom": 8, "counts_as_the_interface": true, "energy_eV": {"r2SCAN": 0.2}, "potential_step_eV": {"r2SCAN": -0.28}}, {"relaxed_in": "r2SCAN", "place": "the first atomic layer of Ge", "sort": "in place of Ge", "height_over_the_boundary_A": -0.1, "neighbours": "2 O at 1.96 to 2.01 Å and 2 Ge at 2.68 to 2.89 Å", "replaces_atom": 1, "moved_off_that_site_A": 0.6, "largest_move_of_another_atom_A": 0.8, "moment_muB": {"r2SCAN": 1.0}, "counts_as_the_interface": true, "energy_eV": {"r2SCAN": 0.29}, "potential_step_eV": {"r2SCAN": -0.06}}, {"relaxed_in": "r2SCAN", "place": "the interior of GeO₂", "sort": "in place of Ge", "height_over_the_boundary_A": 7.6, "neighbours": "4 O at 1.94 to 2.05 Å", "replaces_atom": 97, "moment_muB": {"r2SCAN": 1.0}, "counts_as_the_interface": false, "energy_eV": {"r2SCAN": 1.57}, "raises_the_upper_ends_levels_against_the_lowers_by_eV": {"r2SCAN": 0.17}}, {"relaxed_in": "r2SCAN", "place": "the interior of GeO₂", "sort": "in place of Ge", "height_over_the_boundary_A": 8.7, "neighbours": "4 O at 1.93 to 2.03 Å", "replaces_atom": 111, "largest_move_of_another_atom_A": 0.9, "moment_muB": {"r2SCAN": 1.0}, "counts_as_the_interface": false, "energy_eV": {"r2SCAN": 1.42, "HSE06": 1.49}, "raises_the_upper_ends_levels_against_the_lowers_by_eV": {"r2SCAN": 0.11}}, {"relaxed_in": "r2SCAN", "place": "the interior of GeO₂", "sort": "in place of O", "height_over_the_boundary_A": 9.0, "neighbours": "2 Ge at 2.54 to 2.60 Å", "replaces_atom": 140, "moved_off_that_site_A": 1.3, "moment_muB": {"r2SCAN": 1.0}, "counts_as_the_interface": false, "energy_eV": {"r2SCAN": 0.53}, "raises_the_upper_ends_levels_against_the_lowers_by_eV": {"r2SCAN": 0.6}}], "change_in_an_electrons_potential_energy": {"about": "In r²SCAN, with the dopant on that lowest site: the median over the other atoms in slices of 4 Å, against the deep atoms of Ge.", "height_over_the_boundary_A": [-30, -26, -22, -18, -14, -10, -6, -2, 2, 6, 10, 14, 16], "eV": [-0.01, -0.01, 0.0, 0.01, 0.04, 0.07, 0.14, 0.23, 0.1, 0.09, 0.09, 0.09, 0.09]}, "why_null": ["For r²SCAN's segregation energy from GeO₂, HSE06's segregation energy from GeO₂, r²SCAN's partition energy and HSE06's partition energy: such values for the interior of SiO₂ missed measurements by 2.5 eV or more, so the calculated energies in the oxide are given only in sites."], "structures": {"about": "Cartesian positions in Å, both relaxed in r²SCAN. The doped one has the lowest site at the interface, and began from PET-MAD's relaxed structure. Atoms count from 1.", "cell": [[8.0271, 0.0, 0.0], [0.0, 8.0271, 0.0], [0.0, 0.0, 61.9253]], "boundary_z": 37.73, "held_atoms": [81, 82, 83, 84, 85, 86, 87, 88, 89, 90, 91, 92, 93, 94, 95, 96, 104, 108, 113, 118, 119, 120, 121, 123, 129, 133, 139, 144], "clean": ["Ge 3.876 1.667 37.142", "Ge 4.126 6.406 37.097", "Ge 8.001 2.285 37.131", "Ge 0.034 5.613 37.296", "Ge 5.948 2.057 35.851", "Ge 6.129 6.059 35.801", "Ge 1.938 1.941 35.719", "Ge 2.028 5.996 35.889", "Ge 5.991 4.042 34.399", "Ge 6.077 0.048 34.403", "Ge 1.945 7.948 34.366", "Ge 2.034 4.014 34.407", "Ge 4.010 4.025 32.954", "Ge 4.020 8.002 33.017", "Ge 8.015 0.002 32.912", "Ge 0.000 4.018 33.002", "Ge 4.016 1.987 31.580", "Ge 4.012 6.030 31.547", "Ge 0.015 2.031 31.545", "Ge 8.003 6.001 31.542", "Ge 6.019 2.004 30.143", "Ge 6.008 6.009 30.115", "Ge 2.022 2.011 30.133", "Ge 1.997 6.024 30.135", "Ge 6.009 4.001 28.705", "Ge 6.021 8.028 28.713", "Ge 2.003 0.003 28.713", "Ge 2.014 4.017 28.712", "Ge 4.010 4.012 27.280", "Ge 4.012 0.000 27.293", "Ge -0.001 0.002 27.289", "Ge 0.000 4.008 27.296", "Ge 4.009 2.003 25.865", "Ge 4.014 6.023 25.867", "Ge -0.001 2.007 25.868", "Ge -0.001 6.017 25.874", "Ge 6.018 2.006 24.447", "Ge 6.022 6.020 24.448", "Ge 2.004 2.004 24.444", "Ge 2.005 6.019 24.449", "Ge 6.019 4.013 23.027", "Ge 6.021 8.027 23.026", "Ge 2.004 8.024 23.025", "Ge 2.006 4.013 23.026", "Ge 4.013 4.013 21.605", "Ge 4.013 8.025 21.606", "Ge -0.001 8.026 21.603", "Ge -0.001 4.013 21.605", "Ge 4.013 2.006 20.185", "Ge 4.013 6.020 20.183", "Ge -0.001 2.007 20.183", "Ge 8.026 6.019 20.183", "Ge 6.019 2.006 18.763", "Ge 6.019 6.019 18.762", "Ge 2.006 2.006 18.763", "Ge 2.006 6.020 18.762", "Ge 6.019 4.013 17.341", "Ge 6.020 8.027 17.341", "Ge 2.006 8.027 17.341", "Ge 2.006 4.013 17.341", "Ge 4.013 4.013 15.920", "Ge 4.013 8.027 15.920", "Ge -0.001 8.027 15.920", "Ge -0.001 4.013 15.921", "Ge 4.013 2.006 14.499", "Ge 4.013 6.020 14.500", "Ge 0.000 2.006 14.500", "Ge 0.000 6.020 14.500", "Ge 6.020 2.007 13.079", "Ge 6.020 6.020 13.079", "Ge 2.006 2.006 13.079", "Ge 2.006 6.020 13.079", "Ge 6.020 4.013 11.660", "Ge 6.020 8.027 11.660", "Ge 2.006 8.027 11.660", "Ge 2.006 4.013 11.660", "Ge 4.013 4.014 10.243", "Ge 4.013 8.027 10.243", "Ge 0.000 8.027 10.243", "Ge 0.000 4.014 10.243", "Ge 4.014 2.007 8.832", "Ge 4.014 6.020 8.832", "Ge 0.000 2.007 8.832", "Ge 0.000 6.020 8.832", "Ge 6.020 2.007 7.413", "Ge 6.020 6.020 7.413", "Ge 2.007 2.007 7.413", "Ge 2.007 6.020 7.413", "H 6.020 0.818 6.450", "H 6.020 3.196 6.450", "H 6.020 7.209 6.450", "H 6.020 4.831 6.450", "H 2.007 3.196 6.450", "H 2.007 0.818 6.450", "H 2.007 4.831 6.450", "H 2.007 7.209 6.450", "Ge 7.609 3.273 45.441", "Ge 7.651 6.849 49.259", "Ge 2.911 5.991 44.554", "Ge 0.466 4.006 48.285", "Ge 5.401 6.855 42.627", "Ge 3.297 4.952 49.838", "Ge 0.066 1.557 40.269", "Ge 3.054 3.064 53.913", "Ge 3.123 2.683 40.228", "Ge 0.782 6.549 40.362", "Ge 4.555 3.176 44.752", "Ge 0.367 4.806 53.987", "Ge 4.250 2.291 51.121", "Ge 4.688 7.816 49.187", "Ge 3.561 0.571 46.463", "Ge 5.453 1.869 42.007", "Ge 6.067 2.461 53.647", "Ge 3.937 5.746 40.140", "Ge 0.491 1.130 47.338", "Ge 0.096 5.277 43.200", "Ge 1.565 6.677 51.797", "H 2.090 7.804 52.651", "H 7.842 5.519 55.205", "H 6.179 1.213 54.505", "H 2.640 1.928 54.836", "O 0.214 0.012 41.078", "O 2.084 4.485 54.239", "O 0.081 3.915 37.808", "O 5.901 0.467 42.928", "O 3.892 6.291 48.899", "O 3.800 0.832 50.270", "O 2.076 4.175 48.887", "O 4.747 3.518 54.183", "O 7.968 1.583 45.735", "O 0.983 7.268 50.255", "O 1.238 6.215 44.125", "O 2.914 2.523 52.240", "O 0.085 3.632 43.806", "O 3.264 4.327 44.952", "O 0.445 5.264 41.492", "O 4.891 0.520 47.606", "O 5.910 3.576 45.775", "O 7.617 3.261 53.725", "O 7.942 7.558 47.687", "O 6.222 7.536 49.966", "O 5.136 3.178 43.106", "O 3.247 6.970 45.942", "O 0.230 5.807 52.554", "O 3.607 4.218 40.905", "O 7.422 5.123 49.091", "O 5.304 6.522 40.910", "O 7.964 2.341 48.502", "O 3.911 1.587 45.096", "O 7.930 6.376 38.868", "O 4.044 0.023 37.779", "O 3.775 6.534 43.144", "O 2.827 5.510 51.426", "O 2.232 1.192 47.402", "O 4.482 3.691 50.098", "O 4.445 5.407 38.508", "O 6.523 5.891 43.533", "O 0.478 4.294 46.552", "O 6.700 2.394 40.900", "O 3.469 2.679 38.524", "O 1.435 2.569 40.591", "O 7.966 1.238 38.552", "O 2.489 6.723 40.036", "O 4.019 1.459 41.088", "O 5.752 2.023 51.978"], "doped": ["Ge 4.742 1.112 38.393", "Ge 4.048 6.224 37.029", "Ge 8.014 2.292 37.084", "Ge 0.028 5.611 37.208", "Ge 5.806 2.018 35.863", "Ge 6.097 6.008 35.747", "Sb 2.433 2.005 35.905", "Ge 2.000 5.938 35.748", "Ge 6.001 3.978 34.357", "Ge 6.070 0.036 34.391", "Ge 2.009 7.962 34.331", "Ge 1.993 4.000 34.252", "Ge 4.029 4.031 32.877", "Ge 4.054 7.977 32.939", "Ge 8.033 0.015 32.907", "Ge -0.038 3.997 32.887", "Ge 4.029 1.978 31.519", "Ge 4.040 6.021 31.457", "Ge 0.007 2.001 31.470", "Ge 8.021 6.023 31.491", "Ge 6.019 1.988 30.065", "Ge 6.039 6.020 30.041", "Ge 2.030 1.997 30.074", "Ge 2.010 6.020 30.072", "Ge 6.028 3.999 28.644", "Ge 6.027 8.024 28.626", "Ge 2.011 -0.005 28.644", "Ge 2.019 4.007 28.654", "Ge 4.021 4.010 27.225", "Ge 4.015 -0.006 27.218", "Ge 0.010 -0.002 27.216", "Ge 0.012 4.002 27.228", "Ge 4.016 2.004 25.800", "Ge 4.018 6.014 25.798", "Ge 0.009 2.003 25.796", "Ge 0.007 6.011 25.805", "Ge 6.025 2.004 24.381", "Ge 6.027 6.015 24.382", "Ge 2.014 2.004 24.374", "Ge 2.011 6.013 24.378", "Ge 6.024 4.010 22.957", "Ge 6.025 8.022 22.959", "Ge 2.011 8.021 22.956", "Ge 2.011 4.010 22.953", "Ge 4.018 4.010 21.533", "Ge 4.018 8.022 21.536", "Ge 0.003 8.024 21.535", "Ge 0.003 4.010 21.534", "Ge 4.017 2.002 20.113", "Ge 4.017 6.017 20.112", "Ge 0.002 2.003 20.112", "Ge 8.029 6.017 20.112", "Ge 6.023 2.003 18.690", "Ge 6.023 6.018 18.690", "Ge 2.010 2.004 18.691", "Ge 2.009 6.018 18.691", "Ge 6.022 4.011 17.269", "Ge 6.022 8.024 17.268", "Ge 2.009 8.024 17.269", "Ge 2.009 4.011 17.269", "Ge 4.015 4.012 15.847", "Ge 4.015 8.025 15.847", "Ge 0.002 8.025 15.847", "Ge 0.002 4.011 15.847", "Ge 4.015 2.005 14.426", "Ge 4.015 6.018 14.426", "Ge 0.001 2.005 14.426", "Ge 0.001 6.018 14.426", "Ge 6.021 2.006 13.005", "Ge 6.021 6.019 13.005", "Ge 2.008 2.006 13.005", "Ge 2.008 6.019 13.005", "Ge 6.021 4.013 11.586", "Ge 6.021 8.026 11.585", "Ge 2.008 8.026 11.585", "Ge 2.008 4.013 11.585", "Ge 4.014 4.013 10.168", "Ge 4.014 8.027 10.168", "Ge 0.001 8.027 10.167", "Ge 0.001 4.013 10.168", "Ge 4.014 2.007 8.756", "Ge 4.014 6.020 8.756", "Ge 0.000 2.007 8.756", "Ge 0.000 6.020 8.756", "Ge 6.020 2.007 7.337", "Ge 6.020 6.020 7.337", "Ge 2.007 2.007 7.337", "Ge 2.007 6.020 7.337", "H 6.020 0.818 6.374", "H 6.020 3.196 6.374", "H 6.020 7.209 6.374", "H 6.020 4.831 6.374", "H 2.007 3.196 6.374", "H 2.007 0.818 6.374", "H 2.007 4.831 6.374", "H 2.007 7.209 6.374", "Ge 7.606 3.300 45.432", "Ge 7.648 6.862 49.250", "Ge 2.877 6.004 44.518", "Ge 0.467 4.018 48.274", "Ge 5.366 6.825 42.565", "Ge 3.294 4.953 49.837", "Ge -0.042 1.558 40.269", "Ge 3.054 3.064 53.913", "Ge 2.949 2.622 40.384", "Ge 0.725 6.551 40.301", "Ge 4.559 3.218 44.784", "Ge 0.367 4.806 53.987", "Ge 4.249 2.293 51.119", "Ge 4.678 7.818 49.176", "Ge 3.543 0.587 46.448", "Ge 5.376 1.851 42.071", "Ge 6.067 2.461 53.647", "Ge 3.846 5.670 40.120", "Ge 0.476 1.149 47.324", "Ge 0.069 5.266 43.143", "Ge 1.560 6.681 51.794", "H 2.090 7.804 52.651", "H 7.842 5.519 55.205", "H 6.179 1.213 54.505", "H 2.640 1.928 54.836", "O 0.114 -0.012 41.029", "O 2.084 4.485 54.239", "O 0.070 3.926 37.762", "O 5.893 0.421 42.909", "O 3.880 6.292 48.892", "O 3.795 0.839 50.259", "O 2.074 4.169 48.891", "O 4.747 3.518 54.183", "O 7.943 1.604 45.725", "O 0.975 7.277 50.255", "O 1.209 6.214 44.064", "O 2.914 2.523 52.240", "O 0.082 3.635 43.791", "O 3.251 4.352 44.953", "O 0.376 5.259 41.425", "O 4.873 0.511 47.589", "O 5.916 3.629 45.800", "O 7.617 3.261 53.725", "O 7.939 7.573 47.678", "O 6.213 7.543 49.952", "O 5.191 3.191 43.155", "O 3.198 7.003 45.896", "O 0.230 5.807 52.554", "O 3.510 4.180 40.951", "O 7.423 5.137 49.076", "O 5.227 6.488 40.840", "O 7.951 2.357 48.490", "O 3.924 1.620 45.102", "O 7.925 6.400 38.776", "O 3.722 -0.146 37.566", "O 3.745 6.514 43.101", "O 2.824 5.515 51.423", "O 2.218 1.217 47.384", "O 4.482 3.696 50.100", "O 4.287 5.236 38.486", "O 6.486 5.856 43.468", "O 0.498 4.306 46.541", "O 6.520 2.331 40.832", "O 3.301 2.217 38.729", "O 1.263 2.587 40.770", "O 8.012 1.291 38.543", "O 2.447 6.718 40.057", "O 3.839 1.447 41.341", "O 5.750 2.021 51.978"]}, "notes_on_the_results": {"warnings": ["The doped cell has a partly filled band. So its step includes the band bending in Ge by any carriers that balance the dopant's charge, and isn't a change in the band offset."]}, "run_times": ["r²SCAN relaxation in our DFT code, 30 runs (165 atoms): 350 to 2,019 s each on 16 vCPUs (AMD EPYC).", "search of the dopant's sites with the learned potential PET-MAD (165 atoms): 713 s on 16 vCPUs (AMD EPYC).", "r²SCAN relaxation in our DFT code, 18 runs (165 to 166 atoms): 809 to 2,603 s each on 32 vCPUs (AMD EPYC).", "r²SCAN single point in our DFT code, 16 runs (2 to 165 atoms): 6 to 595 s each on 16 vCPUs (AMD EPYC).", "r²SCAN single point in our DFT code, 5 runs (165 atoms): 243 to 693 s each on 32 vCPUs (AMD EPYC).", "run in our DFT code that needed a larger machine (165 atoms): 3,329 s on 32 vCPUs (AMD EPYC).", "r²SCAN relaxation in our DFT code (165 atoms): 2,201 s on 60 vCPUs (Intel Xeon).", "r²SCAN single point in our DFT code, 5 runs (165 atoms): 489 to 992 s each on 60 vCPUs (Intel Xeon).", "HSE06 single point in our DFT code, 2 runs (165 atoms): 146 to 147 s each on 32 vCPUs (AMD EPYC).", "HSE06 single point in our DFT code, 6 runs (165 atoms): 294 to 714 s each on 60 vCPUs (Intel Xeon).", "run in our DFT code that needed a larger machine (165 atoms): 330 s on 60 vCPUs (Intel Xeon).", "r²SCAN band edges of a bulk crystal in our DFT code, 2 runs (2 atoms): 4 to 6 s each on 16 vCPUs (AMD EPYC).", "HSE06 band edges of a bulk crystal in our DFT code (2 atoms): 6 s on 16 vCPUs (AMD EPYC)."]}